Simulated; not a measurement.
{"formula": "BaTa2O6", "space_group": "Pbam", "property": "quasiparticle band gap", "method": {"name": "G₀W₀ from r²SCAN, without phonons or spin–orbit coupling, but for the values that name the coupling", "program": "dft", "known_error": "In our tests on 47 oxides of early transition metals, G₀W₀ from r²SCAN was nearly always too wide: by 0.3 eV on average against ten band gaps, and by 1.2 against 37 edges of absorption. With Ti, V or Cr that is probably partly because our basis is incomplete."}, "notes": ["For the gap with spin–orbit coupling, each band edge is moved as the coupling moves it in r²SCAN.", "Excitons absorb light below this gap: by some tens of meV in a covalent semiconductor, by up to several tenths of an eV in an oxide, and by 1 to 4 eV where molecular ions or separate groups, such as NO₂⁻ or VO₄³⁻, hold them.", "The DFT code gives the quasiparticle levels, and our own scripts extrapolate them in plane waves and k-points and interpolate them onto a denser mesh of k-points.", "Coordinates of k are in the reciprocal axes of the conventional cell."], "values": {"band_gap_eV": 4.88, "gap_type": "indirect", "valence_top_at": "zone-boundary point k = (0, 0, 0.5)", "conduction_bottom_at": "Γ", "least_direct_gap_eV": 5.54, "least_direct_gap_at": "Γ", "numerical_error_eV": 0.08, "quasiparticle_weight_at_valence_top": 0.76, "quasiparticle_weight_at_conduction_bottom": 0.81, "gap_between_the_same_states_in_r²SCAN_eV": 3.47, "gap_between_the_same_states_with_bare_exchange_eV": 13.4, "band_gap_with_spin_orbit_eV": 4.86, "least_direct_gap_with_spin_orbit_eV": 5.51}, "measured": ["Measured on BaTa2O6 (orthorhombic): band gap 4.1 eV.", "Measured on BaTa2O6 (tetragonal, P4/mbm): band gap 3.8 eV."], "structure": {"cell": {"a": 6.097, "b": 10.448, "c": 3.916}, "sites": [["Ba", "2a", 0, 0, 0], ["Ta", "4h", 0.0514, 0.3502, 0.5], ["O", "4g", 0.0862, 0.3473, 0], ["O", "4h", 0.1185, 0.8027, 0.5], ["O", "4h", 0.1959, 0.5359, 0.5]], "relaxed_in": "r²SCAN", "starting_structure": "a guess, made by putting other elements into another crystal's structure, and relaxing or resizing it with learned potentials"}, "ground_state": {"method": "r²SCAN", "program": "dft", "energy_above_hull_meV_per_atom": 0, "band_gap_eV": 3.47, "band_gap_with_spin_orbit_eV": 3.45, "magnetic_order": "none"}, "notes_on_the_results": {"notes": ["On 32 k-points, with the screening and the empty bands cut off at 100 eV, G₀W₀'s gap is an unconverged 4.55 eV. Extrapolating the mesh, from 16 and 32 points, changes that by −0.02 eV. Extrapolating the basis, by runs with harder PAW files and cutoffs of up to 260 eV on a coarser mesh, and by a remainder that is fitted to higher cutoffs in small cells, changes it by +0.35 eV. The numerical error is about ±0.08 eV, mostly from the basis."]}, "run_times": {"this_property": ["G₀W₀@r²SCAN quasiparticle energies with their ground state, 4 runs (18 atoms): from 22 s (4 k-points, 638 bands, 100 eV screening cutoff) to 2.1 min (4 k-points, 1,300 bands, 165 eV screening cutoff) on 4 vCPUs (AMD EPYC), summing to 4.4 min.", "G₀W₀@r²SCAN quasiparticle energies with their ground state, 2 runs (18 atoms): 50 s (32 k-points, 638 bands, 100 eV screening cutoff) and 2.2 min (4 k-points, 2,474 bands, 260 eV screening cutoff) on 16 vCPUs (AMD EPYC).", "r²SCAN single point with band energies (18 atoms, 40 k-points, bands at 7 k-points): 16 s on 4 vCPUs (Intel Xeon).", "r²SCAN+SOC single point with band energies (18 atoms, 40 k-points, with a search for the band edges over many further k-points): 18 s on 16 vCPUs (AMD EPYC).", "Together these used 72 vCPU-minutes."]}}